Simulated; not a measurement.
{"formula": "C10H15Cl2CrO", "space_group": "P-1", "property": "Bader charges", "method": {"name": "r²SCAN+rVV10, with Bader's analysis of the density", "program": "our DFT code", "known_error": "In our tests on over 100 crystals, our DFT code's and VASP's mean charges of an element differed by 0.01 e in the median, and by about 0.3 e at most, in perchlorates, where our DFT code's match a calculation with all the electrons."}, "notes": ["Sites are numbered by element in the order of the structure's list, and are given only where an element's atoms differ by 0.05 e or more.", "A Bader charge is not an oxidation state: in a salt it's usually smaller, and in an alloy it also counts how the atoms share the space.", "Our own script averages the atoms' charges, and gives any maximum of the density on a bond between two like atoms of a non-metal or metalloid to those atoms.", "The remaining notes are on the crystal's structure and ground state.", "Without a U, the gap in r²SCAN+rVV10 of a compound with moments on an open d shell can be several times too narrow.", "r²SCAN+rVV10 can choose the wrong magnetic order, or give one to a crystal that really has none."], "caution": "The crystal's structure or ground state is in some doubt; see the notes after the results.", "structure": {"cell": {"a": 6.283, "b": 8.439, "c": 10.81, "alpha": 84.91, "beta": 85.94, "gamma": 87.89}, "sites": [["Cr", "2i", 0.0388, 0.2308, 0.2075], ["H", "2i", 0.2103, 0.0287, 0.5074], ["H", "2i", 0.2191, 0.7815, 0.4563], ["H", "2i", 0.1353, 0.1242, 0.86], ["H", "2i", 0.1873, 0.4179, 0.6986], ["H", "2i", 0.1431, 0.1381, 0.6376], ["H", "2i", 0.1689, 0.586, 0.5215], ["H", "2i", 0.2253, 0.0054, 0.9904], ["H", "2i", 0.2221, 0.4065, 0.8604], ["H", "2i", 0.2405, 0.5571, 0.0218], ["H", "2i", 0.2347, 0.7559, 0.0622], ["H", "2i", 0.4131, 0.0968, 0.5926], ["H", "2i", 0.4335, 0.6501, 0.4981], ["H", "2i", 0.4111, 0.0917, 0.8763], ["H", "2i", 0.4469, 0.4203, 0.7518], ["H", "2i", 0.4792, 0.6632, 0.0136], ["C", "2i", 0.2545, 0.8993, 0.6848], ["C", "2i", 0.2531, 0.0481, 0.6007], ["C", "2i", 0.2618, 0.7427, 0.6519], ["C", "2i", 0.2582, 0.894, 0.8189], ["C", "2i", 0.269, 0.6373, 0.7649], ["C", "2i", 0.2693, 0.6879, 0.525], ["C", "2i", 0.2557, 0.0359, 0.8909], ["C", "2i", 0.2805, 0.4606, 0.7696], ["C", "2i", 0.2831, 0.7322, 0.8664], ["C", "2i", 0.3088, 0.6738, 0.9983], ["O", "2i", 0.1279, 0.2944, 0.0734], ["Cl", "2i", 0.2038, 0.365, 0.3383], ["Cl", "2i", 0.2173, 0.0009, 0.2512]], "relaxed_in": "r²SCAN+rVV10", "starting_structure": "a measured one from the Crystallography Open Database"}, "values": {"mean_charges_e": {"Cr": 1.73, "H": 0.05, "C": -0.06, "O": -0.72, "Cl": -0.58}, "charges_of_unlike_sites_e": {"C1": -0.09, "C2": -0.01, "C3": -0.09, "C4": -0.14, "C5": -0.14, "C6": -0.01, "C7": -0.01, "C8": -0.02, "C9": -0.08, "C10": -0.01}, "mean_basin_volumes_Å3": {"Cr": 8.3, "H": 6.5, "C": 9.4, "O": 16.9, "Cl": 30.8}}, "ground_state": {"method": "r²SCAN+rVV10", "program": "our DFT code", "energy_above_hull_meV_per_atom": 129, "magnetic_order": "ferromagnetic", "kind_of_order_is_decided_in_this_method": false}, "notes_on_the_results": {"notes": ["The basins leave out 2% of the cell, where the density is under 0.001 electrons per bohr³.", "The remaining notes are on the crystal's structure and ground state.", "Its volume ends 6% smaller than in the measured structure from which it began. The calculation leaves out thermal and zero-point expansion.", "The magnetic order is undecided, since the lowest states are too close to rank with confidence.", "The gap depends on the order: in r²SCAN+rVV10 and on the same k-points, another state, with opposed spins and no net moment, has a gap that is 0.06 eV wider."]}, "run_times": {"this_property": ["Our DFT code, r²SCAN+rVV10 single point with Bader charges (58 atoms, 72 k-points, spin-polarised): 94 s on 16 vCPUs (AMD EPYC)."]}}